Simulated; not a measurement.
{"formula": "Zr3RhPtAuZn3", "space_group": "P-6", "property": "optical response and colour of a metal", "method": {"name": "r²SCAN", "program": "dft", "known_error": "In our tests on 21 metals, its reflectance near 633 nm missed the measured one by 4 percentage points in the median, but by 19 to 28 in copper, TiN and AuAl₂, and in an earlier test by 38 in VN."}, "notes": ["The spectrum is that of independent particles, without local fields or spin–orbit coupling. The free electrons' damping isn't calculated, but taken as 0.1 eV. The transitions between bands are smeared by 0.1 eV, and their lifetimes, which would smooth peaks and dips, are left out.", "A reflectance is a flat surface's at normal incidence, and the colour is that of its mirror reflection in daylight. They and ε are means over polarisations. The film is free-standing and has that mean ε, and the sunlight is AM1.5G. The sphere is far smaller than the wavelength, and a value for a range is a mean over photon energy.", "The lowest plasmon is taken as the first energy at which ε₁ rises through zero with an ε₂ under 2, or under 5 if that zero is sharp. The strongest peak of energy loss can lie far higher. Over 8 eV ε₁ often grazes zero, so the plasmon can be many eV wide, and another zero could have counted. Its energy hasn't been tested against measurement."], "structure": {"cell": {"a": 7.27, "c": 3.421}, "sites": [["Zr", "3j", 0.0671, 0.3262, 0], ["Rh", "1b", 0, 0, 0.5], ["Pt", "1d", "1/3", "2/3", 0.5], ["Au", "1e", "2/3", "1/3", 0], ["Zn", "3k", 0.3931, 0.3328, 0.5]], "relaxed_in": "r²SCAN", "starting_structure": "a calculated one from the Open Quantum Materials Database"}, "values": {"unscreened_plasma_energy_of_free_electrons_eV": 3.23, "least_unscreened_plasma_energy_over_polarisations_eV": 2.48, "polarisation_of_plasmon_and_onset": "along c", "lowest_plasmon_eV": 13.56, "interband_onset_eV": null, "reflectance_percent": {"450 nm": 54, "550 nm": 58, "633 nm": 57, "650 nm": 56}, "permittivity_at_633_nm": {"ε1": 4.4, "ε2": 28}, "interband_ε2": {"0.5 eV": 111, "0.75 eV": 40, "1 eV": 26, "1.25 eV": 20, "1.5 eV": 20, "2 eV": 28, "3 eV": 13, "5 eV": 9.4}, "colour_CIELAB": {"L*": 81, "a*": -3, "b*": 3, "C*": 4}, "sunlight_absorbed_by_an_opaque_piece_percent": 42, "daylight_through_a_10_nm_film_percent": 17, "width_of_hyperbolic_range_eV": 0.0, "absorption_of_a_small_sphere_in_water_um2_per_um3": {"400 to 700 nm": 14, "700 to 1350 nm": 5.4}, "mean_interband_ε2_from_800_to_2500_nm": 37}, "ground_state": {"method": "r²SCAN", "program": "dft", "energy_above_hull_meV_per_atom": 4, "magnetic_order": "none"}, "notes_on_the_results": {"notes": ["The free electrons' plasma energy is 3.23 eV (2.5 across c and 4.3 along c). The plasmon is given for light polarised along c, where the crystal conducts best. That polarisation's ε₁ first rises through zero at 1.38 eV, but with an ε₂ of 14 that is too damped to count as a plasmon. The lowest zero that is sharp, or has little loss, is the plasmon at 13.56 eV.", "Up to 8 eV, the mean ε₂ of the transitions between bands has a local peak of 28 at 2.0 eV. For light polarised along c, the ε₂ of the transitions between bands is already over 1 at 0.3 eV, the lowest energy that is looked at, so no onset is given. A clear window, in which it stays under 1 just above the plasmon, is looked for only where the plasmon lies under 5 eV.", "At 633 nm, by axis, ε is 6.7 + 30i across c and −0.10 + 24i along c.", "Between 0.5 and 5 eV, a small sphere of it in water absorbs with its most prominent peak at 1.32 eV, where its cross-section for each volume is 7.6 μm² per μm³ and ε is −3.5 + 14i for the polarisation that absorbs most. By 5 eV that cross-section has risen further, to 51. The sphere's plasmon needs ε₁ near −3.5 and a small ε₂.", "From 2.81 eV to 3.62 eV, ε₁ is negative for one polarisation and positive for another, and that is the widest of several such stretches. But to count as hyperbolic it has to be larger in size than ε₂ in both, and no such range is 0.05 eV wide. Within that stretch it comes nearest at 3.19 eV, where ε is −2.0 + 12i across c and 2.4 + 14i along c."]}, "run_times": {"this_property": ["r²SCAN single point with independent-particle optics (9 atoms, 468 k-points, 137 bands, k·p interpolation between the k-points): 2.3 min on 4 vCPUs (AMD EPYC)."]}}